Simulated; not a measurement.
{"formula": "Cu2ZnGeSe4", "space_group": "I-42m", "property": "the gap's shift by zero-point motion and by warming, and its slope", "method": {"name": "the gap with temperature, starting from the crystal as relaxed in r²SCAN", "program": "VASP 6.6.1; our DFT code; the learned potential PET-OMAD; the learned potential PET-MAD", "settings": {"functional": "r2SCAN"}, "run_in": "r²SCAN", "in_general": "Second-order perturbation theory (Allen, Heine and Cardona, non-adiabatic) shifts the ground state's band edges by PBEsol's or r²SCAN's harmonic phonons, corrected for long polar waves. Thermal expansion comes from a learned potential, which relaxes the crystal itself, and its effect from the ground state's method. Anharmonicity, spin–orbit coupling and excitons are omitted. PBE's zero-point shifts mostly lie within 25% of measured ones (Miglio and others, 2020), and slopes are usually too gentle. A run that names no functional takes r²SCAN where the tool allows that for the crystal, and otherwise PBEsol. In our tests on 15 crystals, r²SCAN's zero-point shifts were 40% over measured ones at the median. PBEsol's shifts are ABINIT's or Quantum ESPRESSO 7.5's, with our own pseudopotentials. r²SCAN's are VASP's, from displaced supercells. Our scripts join the sums and work out α, the expansion, supercells' force constants and, outside ABINIT, the longest waves."}, "values": {"zero-point_shift_of_the_gap_with_r²SCAN's_phonons_in_meV": null, "shift_of_the_gap_at_300_K_from_the_static_crystal's_with_r²SCAN's_phonons_in_meV": null, "change_of_the_gap_with_temperature_near_300_K_with_r²SCAN's_phonons_in_meV/K": null, "change_of_the_gap_with_temperature_near_300_K_at_a_fixed_lattice_with_r²SCAN's_phonons_in_meV/K": null, "zero-point_shift_of_the_gap_at_a_fixed_lattice_with_r²SCAN's_phonons_in_meV": null, "shift_of_the_gap_at_300_K_at_a_fixed_lattice_with_r²SCAN's_phonons_in_meV": null, "band_gap_at_300_K_with_r²SCAN's_phonons_in_eV": null, "Fröhlich_coupling_α_of_the_more_strongly_coupled_carrier_with_r²SCAN's_phonons": null}, "structure": {"cell": {"a": 5.58, "c": 11.187}, "sites": [["Cu", "4d", 0, 0.5, 0.25], ["Zn", "2a", 0, 0, 0], ["Ge", "2b", 0, 0, 0.5], ["Se", "8i", 0.2451, 0.2451, 0.3709]], "relaxed_in": "r²SCAN", "starting_structure": "a calculated one from the Materials Project"}, "notes_on_the_results": {"notes": ["The gap with temperature, by the non-adiabatic theory of Allen, Heine and Cardona in VASP, with r²SCAN's electrons and harmonic phonons in the ground state's own cell: no result. The long polar waves need the crystal's Born charges, which couldn't be had. In r²SCAN the crystal has no gap, or almost none, and so no permittivity."]}, "run_times": {"this_calculation": ["Our DFT code, r²SCAN single point, 8 runs (8 atoms): from 11 s (245 k-points) to 21 s (600 k-points) on 4 vCPUs (AMD EPYC), summing to 2.5 min.", "The learned potential PET-OMAD, relaxation, and quasi-harmonic phonons in supercells (8-atom unit cell): 67 s on 4 vCPUs (Intel Xeon).", "Our DFT code, r²SCAN single point with band energies, 7 runs (8 atoms, 245 k-points, bands at 114 k-points): 21 to 24 s each on 4 vCPUs (AMD EPYC), summing to 2.7 min.", "The learned potential PET-MAD, relaxation, and quasi-harmonic phonons in supercells (8-atom unit cell): 98 s on 4 vCPUs (Intel Xeon).", "Together these used 32 vCPU-minutes."]}}